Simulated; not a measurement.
{"formula": "PtS2", "space_group": "R-3m", "property": "point defect", "of": {"defect": "Cr on Pt's site"}, "method": {"name": "HSE06 supercell at one k-point, with the atoms held where r²SCAN+rVV10 left them after a search in PBEsol, and corrected for its size", "program": "VASP 6.6.1, with our DFT code for the band gap and the permittivities, and pydefect 0.10.1 for the correction", "known_error": "Twelve levels of V to Ni in five semiconductors, none an oxide or halide, lay 0.2 eV too near the valence band on average and up to 0.75."}, "notes": ["Charges from +2 to −2 were calculated, in a supercell of 48 atoms whose images lie 9.8 Å apart. There, at one mean-value k-point, away from Γ, VASP relaxed 27 defect structures with PBEsol, and then, with r²SCAN+rVV10, the best at each charge that the defect held. A relaxation stops, often at its first step in the second functional, once it is predicted to gain under 4 meV more in the first or 8 meV in the second, and that gain is counted. One that runs out of steps may have up to 50 meV left. The size correction (after Kumagai and Oba) uses a static permittivity of 6.2 to 15.1 by axis.", "Only the nearest neighbours are listed, so longer bonds may be left out.", "The remaining notes are on the crystal's structure and ground state.", "The gap in r²SCAN+rVV10 is typically 20 to 30% too narrow, by our tests."], "caution": "Some of these results are doubtful; see the notes after them.", "structure": {"cell": {"a": 3.529, "c": 16.569}, "sites": [["Pt", "3a", 0, 0, 0], ["S", "6c", 0, 0, 0.2583]], "relaxed_in": "r²SCAN+rVV10", "starting_structure": "a calculated one from the Open Quantum Materials Database"}, "values": {"host_band_gap_eV": 1.76, "stable_charges": [0, -1], "transition_levels": [{"charges": "0/-1", "above_valence_band_eV": null, "below_conduction_band_eV": null}]}, "ground_state": {"method": "r²SCAN+rVV10", "program": "our DFT code", "energy_above_hull_meV_per_atom": 9, "magnetic_order": "none"}, "notes_on_the_results": {"notes": ["VASP then ran HSE06 on five of the defect's structures and on the perfect cell, with the atoms held. Those are the states that were stable in r²SCAN or might become so, with any other spin that lay lowest in PBEsol but that neither of the two could hold, and the hybrid hasn't tested any other charge. The valence-band top is the perfect cell's highest level, moved by r²SCAN's step from its k-point to the true top, and the gap of 1.8 eV is HSE06's by our DFT code. These values leave out spin–orbit coupling, which widens the ground state's gap by 0.02 eV.", "A carrier is widely spread in the hybrid. In so small a cell its exchange with itself and the size correction then make its level too deep, so that isn't settled. In our tests such acceptors came out 0.15 to 0.35 eV deeper than measured.", "As the Fermi level rises through the gap, the defect's charge goes from 0 to −1. (0/−1) isn't settled, and came out 0.36 eV above the valence-band top and 1.40 eV below the conduction-band bottom. No positive state was found to be stable in the gap.", "Counting from the valence-band top, the study from r²SCAN+rVV10's energies, in the same gap, has (0/−1) at 0.23 eV.", "At a charge of 0, with two unpaired electrons and 71% of the atoms' spin on one Cr, it has 6 S at 2.40 Å, where Pt had 6 S at 2.39 Å. At a charge of −1, with three unpaired electrons and 86% of the atoms' spin on one Cr, it has 6 S at 2.40 Å, where Pt had 6 S at 2.39 Å.", "In HSE06 some of the charge is in a band at a charge of −2, so that state is left out.", "At a charge of 0 a carrier has a wide orbital, which in so small a cell gains up to 0.14 eV too much by exchange with itself, so it may be bound that much less.", "At a charge of 0 at least one starting structure didn't settle, or rearranged the whole cell, and is left out. Where Cr has a partly filled d or f shell, its levels are less sure, since its structures and spins come from semilocal functionals, and a hybrid too can misplace such a shell. This method has missed carriers that trap themselves on low-spin Co in its oxides, so it may miss one on Pt here, and a level near a band edge may in truth be deeper.", "In r²SCAN another spin lay about as low at a charge of 0. The hybrid may not have been run with that spin, so such a charge may be more stable than it seems here.", "The remaining notes are on the crystal's structure and ground state.", "The crystal lies 9 meV per atom above another structure of this formula, a measured one (COD 1541044) in space group P-3m1."]}, "run_times": {"this_property": ["Our DFT code, r²SCAN single point, 2 runs (3 atoms): 4 s (196 k-points) and 9 s (784 k-points) on 4 vCPUs.", "Our DFT code, r²SCAN single point with band energies, 2 runs (3 atoms, 196 k-points): 4 s (bands at 31 k-points) and 5 s (bands at 100 k-points) on 4 vCPUs (Intel Xeon).", "Our DFT code, HSE06 single point with band energies, 2 runs (3 atoms, 256 k-points): 11 s (bands at 1 k-point) and 16 s (bands at 4 k-points) on 16 vCPUs.", "Our DFT code, r²SCAN single point with band energies (3 atoms, 320 k-points, bands at 4 k-points): 4 s on 4 vCPUs (AMD EPYC).", "Our DFT code, r²SCAN DFPT Γ-point phonons, permittivity and Born charges with their ground state (3 atoms, 392 k-points, further k-points of its own for the field's response): 26 s on 4 vCPUs (Intel Xeon).", "pydefect, finite-size charge corrections, 31 runs: 2 to 4 s each on 4 vCPUs, summing to 71 s.", "Its runs, timed or not, include those on the perfect crystal, and the semilocal search for the defect's structures."]}}